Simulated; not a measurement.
{"formula": "MgSO4", "space_group": "I4_1/amd", "property": "spin–orbit splittings at the band edges", "method": {"name": "r²SCAN with spin–orbit coupling", "program": "dft", "known_error": "In our tests on 11 semiconductors with no atom heavier than tellurium, r²SCAN's split-off energies were typically 5% under the measured ones (in Carrier and Wei, arXiv:cond-mat/0403409), while its gaps are usually too narrow, and its spin splittings have had only one test against measurement (Sakano et al., arXiv:1205.3005)."}, "notes": ["The bands, and so the gap, were made self-consistent with spin–orbit coupling, with no atom moved.", "The crystal has an inversion, which with time reversal keeps every level twofold, so no band's spins are split.", "The remaining notes are on the crystal's structure and ground state.", "The gap in r²SCAN is typically 20 to 30% too narrow, by our tests."], "values": {"r²SCAN_gap_without_the_coupling_eV": 6.75, "r²SCAN_gap_with_the_coupling_eV": 6.75, "valence_top_at": "Γ", "conduction_bottom_at": "Γ", "valence_spin_splitting_meV": 0, "valence_spin_splitting_coefficient_α_eV_Å": 0, "conduction_spin_splitting_meV": 0, "conduction_spin_splitting_coefficient_α_eV_Å": 0}, "structure": {"origin_choice": 2, "cell": {"a": 6.55, "c": 5.695}, "sites": [["Mg", "4a", 0, 0.75, 0.125], ["S", "4b", 0, 0.25, 0.375], ["O", "16h", 0, 0.0722, 0.2151]], "relaxed_in": "r²SCAN", "starting_structure": "a calculated one from the Open Quantum Materials Database"}, "ground_state": {"method": "r²SCAN", "program": "dft", "energy_above_hull_meV_per_atom": 73, "magnetic_order": "none"}, "notes_on_the_results": {"notes": ["Without the coupling, the valence edge at Γ has three levels within 159 meV. With it, the second pair of levels there lies 151 meV lower than the first, and the third 166 meV lower. The closest fit to one threefold level has a split-off energy of 21 meV. That doesn't count as a value, since unrelated levels can fit so small an energy by chance.", "Without the coupling, the conduction edge isn't a threefold level that lies clear of the other bands, so it gets no split-off energy.", "The remaining notes are on the crystal's structure and ground state.", "The crystal lies 73 meV per atom above another structure of this formula, a measured one (COD 2300128) in space group Cmcm."]}, "run_times": {"this_property": ["r²SCAN+SOC single point with band energies (12 atoms, 72 k-points, with a search for the band edges over many further k-points): 14 s on 16 vCPUs (Intel Xeon)."]}}